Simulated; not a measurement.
{"formula": "Rb2Pu2ZrS6", "space_group": "C2/m", "property": "Bader charges", "method": {"name": "r²SCAN+rVV10, with Bader's analysis of the density", "program": "our DFT code", "known_error": "In our tests on over 100 crystals, our DFT code's and VASP's mean charges of an element differed by 0.01 e in the median, and by about 0.3 e at most, in perchlorates, where our DFT code's match a calculation with all the electrons."}, "notes": ["A Bader charge is not an oxidation state: in a salt it's usually smaller, and in an alloy it also counts how the atoms share the space.", "Our own script averages the atoms' charges, and gives any maximum of the density on a bond between two like atoms of a non-metal or metalloid to those atoms.", "The values leave out spin–orbit coupling.", "The remaining notes are on the crystal's structure and ground state.", "A partly filled 5f shell has several states in r²SCAN, and a calculation can end in one that is up to 0.1 eV per atom above the lowest, with another gap and another ranking of the magnetic orders.", "r²SCAN puts the filled 5f levels of plutonium too high and the empty ones too low, so the real gap may be much wider than r²SCAN's.", "With spin–orbit coupling a gap in r²SCAN+rVV10 is usually too narrow, so it needn't be nearer the real one than the gap without.", "r²SCAN+rVV10 can choose the wrong magnetic order, or give one to a crystal that really has none."], "caution": "The crystal's structure or ground state is in some doubt; see the notes after the results.", "structure": {"cell": {"a": 6.972, "b": 11.867, "c": 8.056, "beta": 106.96}, "sites": [["Rb", "4g", 0, 0.1707, 0], ["Pu", "4h", 0, 0.3339, 0.5], ["Zr", "2c", 0, 0, 0.5], ["S", "4i", 0.2456, 0, 0.3125], ["S", "8j", 0.2208, 0.1565, 0.6882]], "relaxed_in": "r²SCAN+rVV10", "starting_structure": "a calculated one from the Alexandria database"}, "values": {"mean_charges_e": {"Rb": 0.82, "Pu": 1.82, "Zr": 2.21, "S": -1.25}, "mean_basin_volumes_Å3": {"Rb": 28.4, "Pu": 20.4, "Zr": 12.7, "S": 32.4}}, "ground_state": {"method": "r²SCAN+rVV10", "program": "our DFT code", "energy_above_hull_meV_per_atom": 11, "magnetic_order": "antiferromagnetic"}, "notes_on_the_results": {"notes": ["The basins leave out 4% of the cell, where the density is under 0.001 electrons per bohr³.", "The remaining notes are on the crystal's structure and ground state.", "The ground state's moments on plutonium are the spins alone, without the orbital moments that spin–orbit coupling brings. The real moments on plutonium, and their order, may be quite different, or they may vanish.", "In its magnetic order, a distortion strains the crystal by up to 0.3%, which is averaged out in the structure that is given."]}, "run_times": {"this_property": ["Our DFT code, r²SCAN+rVV10 single point with Bader charges (22 atoms, 90 k-points, spin-polarised): 7.1 min on 16 vCPUs (Intel Xeon)."]}}